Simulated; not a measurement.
{"material": "amorphous Al₅₀Si₅₀ oxynitride with 38% N", "nominal_atomic_percent": {"Al": 20.24, "N": 22.62, "O": 36.9, "Si": 20.24}, "how_its_cells_were_made": "The learned potential PET-MAD-S 1.6 cooled 6 melts of about 100 atoms (starting temperature 3800 to 4200 K) at 83 to 92 K/ps, with its pressure corrected to DFT's, to 45% of their starting temperature, and then to 300 K in a few ps. VASP, in r²SCAN+rVV10 without spin, then relaxed each glass's atoms and volume at 0 K. Springs kept the hot anions from pairing. So fast a quench leaves more disorder than a real glass has, and the composition may really crystallise or unmix.", "cell": "Number 6 of 6. One cell's values scatter about the glass's.", "atoms_in_the_cell": {"Al": 20, "N": 22, "O": 37, "Si": 20}, "structure": {"method": "A learned potential's quench, last relaxed in r²SCAN+rVV10 by our DFT code.", "cubic_cell_side_angstrom": 10.346, "positions_angstrom": {"Al": [[4.2, 7.03, 3.9], [2.01, 9.28, 5.12], [1.96, 6.66, 1.91], [4.67, 4.07, 8.13], [8.0, 9.03, 9.7], [0.41, 9.0, 2.76], [5.36, 4.77, 2.39], [0.77, 1.95, 7.68], [0.66, 8.17, 9.96], [7.35, 3.09, 4.19], [3.51, 9.45, 2.14], [1.48, 0.58, 0.58], [6.76, 7.71, 7.54], [6.51, 9.91, 1.47], [2.11, 2.21, 4.45], [8.06, 3.61, 1.46], [8.41, 2.12, 6.55], [9.14, 9.46, 6.71], [7.59, 6.87, 1.69], [1.01, 3.9, 2.6]], "N": [[5.47, 2.68, 4.28], [9.54, 10.34, 3.23], [1.26, 9.78, 9.54], [4.0, 9.9, 8.82], [8.09, 9.08, 5.19], [7.62, 2.47, 0.12], [7.89, 5.7, 0.19], [3.11, 1.47, 0.34], [2.9, 3.54, 5.47], [4.6, 5.3, 3.94], [6.18, 7.74, 9.35], [6.67, 0.25, 3.11], [8.06, 3.78, 5.82], [6.4, 0.09, 9.98], [1.73, 7.22, 8.73], [2.42, 1.25, 7.91], [5.03, 2.35, 8.78], [1.7, 6.13, 6.11], [0.32, 5.19, 9.57], [10.28, 2.43, 9.29], [0.9, 8.1, 4.27], [1.26, 5.57, 3.21]], "O": [[0.41, 2.63, 3.8], [2.69, 6.0, 0.44], [5.11, 4.42, 6.51], [2.79, 4.66, 8.22], [5.44, 5.15, 9.2], [2.15, 8.95, 6.9], [0.29, 1.59, 1.41], [9.06, 0.06, 9.97], [10.19, 8.1, 6.94], [5.81, 6.3, 1.39], [8.59, 5.67, 7.86], [2.61, 2.82, 2.81], [7.89, 9.03, 7.88], [4.87, 9.11, 1.03], [0.71, 3.53, 6.88], [3.32, 7.67, 2.52], [5.82, 7.97, 4.31], [0.61, 7.76, 1.37], [4.09, 0.44, 3.09], [7.66, 8.57, 1.16], [7.89, 1.37, 5.06], [1.81, 9.89, 2.01], [9.79, 0.89, 6.89], [7.04, 4.33, 2.71], [5.3, 8.25, 6.85], [7.74, 1.68, 8.19], [5.24, 0.18, 5.41], [3.6, 8.45, 4.9], [9.34, 7.64, 9.56], [7.35, 6.64, 6.02], [1.93, 0.6, 4.92], [9.83, 4.0, 1.4], [9.64, 5.89, 5.21], [8.47, 2.43, 2.83], [4.54, 3.71, 1.27], [1.8, 3.7, 0.77], [8.01, 6.93, 3.34]], "Si": [[5.21, 9.19, 9.72], [3.71, 1.31, 9.07], [8.06, 0.03, 4.09], [1.3, 7.46, 7.16], [9.15, 6.0, 9.37], [6.47, 1.74, 9.4], [2.37, 9.9, 8.28], [5.04, 8.96, 5.49], [0.76, 6.42, 4.6], [0.32, 3.68, 0.0], [8.86, 1.6, 9.61], [7.46, 7.63, 4.66], [5.34, 1.0, 3.95], [4.53, 3.98, 5.04], [6.21, 6.17, 10.1], [8.51, 5.33, 6.23], [9.87, 1.58, 2.83], [2.0, 4.46, 6.57], [1.98, 5.72, 9.37], [3.2, 2.85, 1.29]]}}, "density": {"method": "The volume that VASP's r²SCAN+rVV10 gave after the learned potential's quench.", "known_error": "It was 4% from the measured density (root mean square) in 45 oxide glasses and dense films.", "g_per_cm3": 3.0}, "thermal_conductivity": {"method": "Calculated by the harmonic theory of Allen and Feldman, in r²SCAN+rVV10 without spin, by our plane-wave PAW DFT code. That relaxed the cell's atoms again at its volume, to 0.003 eV/Å, and found its force constants by perturbation theory, at 500 eV and Γ. They were interpolated to 4×4×4 wavevectors, with the long-ranged forces of the Born charges. A mode's diffusivity sums its couplings to the others by the heat flux, and we gave that sum's delta function a Gaussian's standard deviation of 1.6 meV, which is four spacings of the lower half of the modes. The modes have Bose–Einstein statistics, and the structure is frozen at every temperature. Anharmonicity, the long free paths of sound waves, any electrons' heat and a film's interfaces are left out.", "known_error": "It usually reads low, and it failed its check on films. For about 55 bulk oxide glasses at room temperature, it gave a median 0.8 of the measured value, and 0.65 to 1.1 for eight in ten. About a quarter of those were measured as diffusivities, which we multiplied by our own heat capacities. For 19 oxide and nitride films the median was 0.8 too, but that range was 0.5 to 1.6, and it predicted the changes between one laboratory's films no better than assuming none. In–Zn and In–Ga–Zn oxides read 0.45 to 0.75, and no oxide of Hf or Zr could be checked. Other temperatures are nearly unchecked, and the cold values can be much lower still, as Si₃N₄'s was at 100 K.", "cautions": ["Some of these results are doubtful; see the notes after them."], "at_300_k_w_per_m_k": 1.33, "along_x_y_and_z_at_300_k_w_per_m_k": [1.16, 1.44, 1.4], "by_temperature_w_per_m_k": {"100 K": 0.515, "150 K": 0.812, "200 K": 1.04, "250 K": 1.21, "300 K": 1.33, "400 K": 1.5, "500 K": 1.6, "600 K": 1.66}, "notes_on_the_results": {"cautions": ["In this cell, halving or doubling the Gaussian changes the value at 100 K by 15%."]}}, "dielectric_response": {"method": "Perturbation theory in r²SCAN+rVV10 by our DFT code, on a shifted 2×2×2 mesh, with the ions' part from the harmonic modes at Γ. One soft mode can dominate that part in a cell.", "known_error": "These weren't themselves checked against measurements. In 356 oxide cells both constants were a median 2% above those of a method in VASP, whose static constant erred by about 25% against measured oxides. That one was 1.6 to 1.8 times too high for five of nine films with much La or Zr, and only 0.4 to 0.6 of the four highest measured constants, those of Nb₂O₅, SrTa₂O₆, LaLuO₃ and a bismuth borate.", "electronic_dielectric_constant": 3.2, "static_dielectric_constant": 7.57, "mean_born_charges_e": {"Al": 2.83, "N": -2.23, "O": -1.92, "Si": 3.17}}, "run_times": ["r²SCAN+rVV10 relaxation, perturbation theory with a field and Allen–Feldman sums in our DFT code (99 atoms): 318 s on 16 vCPUs (AMD EPYC)."]}